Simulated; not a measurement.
{"formula": "RbCdRhBr6", "space_group": "P312", "property": "effective masses", "method": {"name": "r²SCAN+rVV10 without spin–orbit coupling or phonons, as the bare bands' conductivity masses, averaged over each edge's carriers at 300 K", "program": "The DFT code and BoltzTraP2 26.3.1"}, "notes": ["A carrier's mass is the harmonic mean over directions.", "The distance to the next band is the least at one k-point, among the states within 0.1 eV of the edge.", "Coordinates of k are in the reciprocal axes of the conventional cell.", "The remaining notes are on the crystal's structure and ground state.", "In our tests on compounds of Rh, Ir, Pd, Pt or Au with oxygen or a halogen, the gap in r²SCAN+rVV10 was typically 30 to 50% narrower than HSE06's, which may itself be too wide."], "caution": "Some of these results are doubtful; see the notes after them.", "structure": {"cell": {"a": 6.809, "c": 7.494}, "sites": [["Rb", "1a", 0, 0, 0], ["Cd", "1d", "1/3", "2/3", 0.5], ["Rh", "1f", "2/3", "1/3", 0.5], ["Br", "6l", 0.3775, 0.0302, 0.6954]], "relaxed_in": "r²SCAN+rVV10", "starting_structure": "a calculated one from the Alexandria database"}, "values": {"electron_mass_mₑ": 5.7, "electron_masses_by_direction_mₑ": {"in the ab plane": 6.9, "along c": 4.2}, "electron_density_of_states_mass_mₑ": 11, "effective_density_of_conduction_states_at_300_K_per_cm3": 9.1e+20, "conduction_bottom_at": "near k = (0.67, −0.33, 0.25)", "distance_to_the_next_conduction_band_eV": 0.04, "hole_mass_mₑ": 7.4, "hole_masses_by_direction_mₑ": {"in the ab plane": 7.4, "along c": 7.3}, "hole_density_of_states_mass_mₑ": 9.9, "effective_density_of_valence_states_at_300_K_per_cm3": 7.8e+20, "valence_top_at": "M", "distance_to_the_next_valence_band_eV": 0.01}, "ground_state": {"method": "r²SCAN+rVV10", "program": "dft", "energy_above_hull_meV_per_atom": 60, "magnetic_order": "none"}, "notes_on_the_results": {"on_the_method": {"known_error": "We have no test on bands as narrow as its electrons' and holes', whose masses depend strongly on the functional, and whose real carriers often hop as small polarons."}}, "run_times": {"this_property": ["r²SCAN+rVV10 single point with band energies, 3 runs (9 atoms, 48 k-points): from 12 s (bands at 1 k-point) to 29 s (bands at 47 k-points) on 4 vCPUs (Intel Xeon), summing to 62 s.", "r²SCAN+rVV10 single point with band energies, 3 runs (9 atoms, 48 k-points): from 12 s (bands at 171 k-points) to 39 s (bands at 320 k-points) on 16 vCPUs (Intel Xeon), summing to 72 s.", "BoltzTraP2, band interpolation and Boltzmann transport (9 atoms, 5 bands, 215 irreducible k-points): 6 s on 4 vCPUs (AMD EPYC).", "Together these used 24 vCPU-minutes."]}}